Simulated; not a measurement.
{"material": "amorphous Ge₉Te₇₁S₂₀", "nominal_atomic_percent": {"Ge": 9.0, "S": 20.0, "Te": 71.0}, "how_its_cells_were_made": "A learned potential (a NEP) cooled 6 melts of about 100 atoms (starting temperature 1200 K) at 0.7 K/ps, under 0.3 GPa, and another, PET-MAD, annealed them. VASP, in r²SCAN+rVV10 without spin, then relaxed each glass's atoms and volume at 0 K. The melts were cooled under a load, which was chosen to bring six trial glasses near their measured densities. So fast a quench leaves more disorder than a real glass has, and the composition may really crystallise or unmix.", "caution": "Some of these results are doubtful; see the notes after them.", "cell": "Number 6 of 6. One cell's values scatter about the glass's.", "atoms_in_the_cell": {"Ge": 9, "S": 20, "Te": 71}, "structure": {"method": "A learned potential's quench, last relaxed in r²SCAN+rVV10 by our DFT code.", "cubic_cell_side_angstrom": 14.989, "positions_angstrom": {"Ge": [[11.31, 9.18, 14.54], [11.82, 14.55, 9.91], [4.84, 12.23, 11.11], [13.6, 13.36, 7.93], [9.72, 11.46, 13.61], [9.12, 14.59, 12.44], [5.07, 14.89, 9.83], [14.3, 12.44, 11.13], [6.67, 12.91, 14.06]], "S": [[7.62, 14.59, 3.65], [3.85, 14.18, 11.59], [6.05, 11.2, 12.75], [9.21, 9.3, 13.62], [9.43, 12.5, 11.68], [2.88, 14.87, 3.34], [3.42, 10.7, 10.48], [6.95, 14.81, 12.91], [11.64, 12.62, 8.78], [6.14, 1.71, 10.43], [13.16, 0.57, 8.39], [12.85, 14.02, 11.82], [13.59, 10.36, 10.86], [11.88, 11.35, 14.13], [0.84, 12.51, 12.72], [3.84, 0.17, 7.99], [13.89, 12.52, 5.97], [8.54, 12.47, 0.21], [0.4, 13.03, 9.25], [6.19, 12.96, 9.48]], "Te": [[10.58, 5.12, 9.91], [13.76, 1.04, 4.74], [4.94, 13.51, 0.88], [1.95, 0.06, 14.86], [6.35, 5.29, 11.22], [11.05, 0.51, 4.24], [1.41, 6.77, 14.66], [9.9, 4.83, 0.03], [10.46, 2.76, 2.22], [8.26, 7.52, 2.33], [2.51, 2.95, 11.68], [10.19, 3.13, 12.84], [7.8, 0.48, 7.3], [10.92, 9.1, 8.26], [5.86, 14.95, 5.42], [11.15, 4.91, 3.76], [11.62, 9.99, 5.65], [8.26, 9.98, 7.79], [14.46, 14.37, 0.93], [2.13, 3.87, 14.48], [0.71, 0.93, 12.54], [4.47, 9.25, 3.65], [7.42, 7.26, 8.8], [7.02, 5.0, 0.32], [7.48, 4.21, 5.59], [9.33, 12.34, 6.15], [1.75, 10.15, 12.45], [13.97, 4.84, 3.4], [6.81, 0.49, 1.6], [5.31, 11.73, 4.76], [8.22, 11.22, 3.88], [11.18, 2.96, 7.3], [2.23, 1.95, 8.65], [2.17, 9.29, 6.35], [12.78, 7.54, 13.12], [5.57, 6.67, 6.5], [14.38, 3.39, 14.14], [0.07, 9.09, 3.55], [9.79, 5.44, 7.2], [3.45, 10.8, 14.77], [11.05, 9.18, 2.17], [2.84, 12.1, 6.37], [9.69, 0.98, 10.28], [14.03, 7.36, 8.49], [10.59, 0.73, 14.35], [5.88, 8.9, 1.38], [4.37, 8.76, 8.0], [3.68, 5.97, 10.87], [9.67, 7.53, 10.8], [14.8, 9.33, 14.63], [14.23, 1.92, 2.13], [2.08, 5.82, 3.53], [8.11, 8.57, 4.95], [3.69, 7.64, 13.12], [6.15, 3.4, 13.31], [0.99, 13.67, 4.88], [13.23, 7.74, 5.37], [5.26, 2.98, 3.88], [3.81, 4.36, 7.51], [13.71, 4.09, 7.14], [1.77, 5.99, 6.36], [2.4, 2.2, 3.5], [0.07, 9.89, 8.8], [13.11, 11.02, 2.79], [4.72, 5.44, 2.68], [11.28, 13.72, 2.13], [13.59, 5.85, 0.7], [0.11, 6.19, 10.88], [14.73, 3.67, 9.68], [6.77, 2.93, 8.21], [1.28, 11.18, 1.45]]}}, "density": {"method": "The volume that VASP's r²SCAN+rVV10 gave after the learned potential's quench.", "known_error": "It was about 4% under the measured density in 32 chalcogenide glasses and films.", "g_per_cm3": 5.11}, "thermal_conductivity": {"method": "Calculated by the harmonic theory of Allen and Feldman, in r²SCAN+rVV10 without spin, by our plane-wave PAW DFT code. That relaxed the cell's atoms again at its volume, to 0.003 eV/Å, and found its force constants by perturbation theory, at 300 eV and Γ. They were interpolated to 4×4×4 wavevectors. The long-ranged forces of the Born charges are left out in this cell, where the filled and empty levels at that k-point, which may be a defect's, lie within 0.5 eV, and the levels there are smeared by 0.05 eV. A mode's diffusivity sums its couplings to the others by the heat flux, and we gave that sum's delta function a Gaussian's standard deviation of 0.31 meV, which is four spacings of the lower half of the modes. The modes have Bose–Einstein statistics, and the structure is frozen at every temperature. Anharmonicity, the long free paths of sound waves, any electrons' heat and a film's interfaces are left out.", "known_error": "It usually reads low, and it failed its check on changes. For about 35 chalcogenide glasses and films at room temperature, it gave a median of about 0.75 of the measured value, and 0.6 to 1.15 for eight in ten. Most bulk selenides read about 0.7, as did Ge₂Sb₂Te₅, the best-measured film, while one laboratory's films and two Te-rich glasses mostly read high. It followed the changes among bulk Ge–Ga–Se glasses, but among like tellurides it did worse than assuming none. Other temperatures are unchecked, and many such glasses soften or crystallise below 600 K.", "at_300_k_w_per_m_k": 0.138, "along_x_y_and_z_at_300_k_w_per_m_k": [0.147, 0.145, 0.123], "by_temperature_w_per_m_k": {"100 K": 0.13, "150 K": 0.135, "200 K": 0.137, "250 K": 0.138, "300 K": 0.138, "400 K": 0.139, "500 K": 0.139, "600 K": 0.139}}, "notes_on_the_results": {"caution": ["Some or all of this glass's cells have partly unmixed, into domains about as wide as a cell. So the values can depend on the cell's size, and needn't be a uniform glass's. "]}, "run_times": ["r²SCAN+rVV10 relaxation, perturbation theory and Allen–Feldman sums in our DFT code (100 atoms): 1,069 s on 16 vCPUs (AMD EPYC)."]}